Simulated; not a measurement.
{"material": "amorphous SrO on InAs", "family": "amorphous insulators on silicon, germanium and other cubic channels", "design": {"channel": "InAs", "host": "Sr", "guest": null, "share": 0.1, "nitrogen": 0}, "what": "one periodic stack of amorphous SrO and InAs(001), with two interfaces", "formula": "In48Sr75As40O87", "method": "A stack is periodic, with two abrupt interfaces on InAs(001), and has no native oxide, interlayer, hydrogen or fixed charge. Both of the channel's faces end in In. The insulator has just enough extra anions to take the electrons of the faces' cut bonds. The insulator was melted and quenched between the faces by the learned potential PET-MAD, with every mass set to 25 u, under restraints that keep the channel whole, its back bonds free of anions, the anions apart and the film unpolarised. Then r²SCAN relaxed it for up to about eight steps at one k-point, with the channel's inner planes held, and lined up the two sides by the potentials at their atoms. The insulator's edges are medians over 6 cells of the glass alone, which PET-MAD quenched and r²SCAN relaxed. They are from PBE0 with 1/ε∞ of exact exchange, in one snapshot of PET-MAD's zero-point and 300 K vibrations. The channel's edges are HSE06's at r²SCAN's lattice, with the valence edge raised as spin–orbit coupling raises r²SCAN's. The code is our DFT code, but for the channel's lattice and spin–orbit shift and the glass's ε∞, which are VASP's.", "check_against_measurements": {"summary": "This method failed its check, against internal photoemission from one group on 12 channels and photoemission from seven groups on silicon. Between channels, a change in the insulator's conduction edge over the channel's valence edge was 0.68 eV off (root mean square), where 0.5 was allowed and predicting no change gives 0.70. A change of insulator was 0.69 eV off for electrons, against 0.64, and 0.87 for holes, against 0.92. Without silica, both were about twice as far off as predicting no change. Against internal photoemission, the conduction edges of insulators other than silica lay 0.5 eV too low on silicon, on average, and 0.5 eV too high on germanium. Barriers for holes were 0.7 eV too high on average, and Al₂O₃'s and HfO₂'s on silicon 0.9 to 2.3 eV too high. Nine of the alloy channels weren't compared, SiGe among them. The channel's gap, which the barrier for electrons subtracts, is unchecked, as are the density, the permittivity and the bonds.", "properties": {}}, "caveats": ["The potential feels no long-range field, and it sets where the ions near the interface end up, and so the interface's dipole. Melting eight pairs again in r²SCAN moved their mean barriers by up to 0.7 eV, and the standard errors leave that out.", "A stack has a gap if r²SCAN gives it over 0.3 eV at its one k-point. The others are averaged in, and the mean is unsound if they are the majority.", "By our own rule, a cell is partly crystallised if its cations' strongest Bragg peak is over half a perfect crystal's. Glassy ones have 0.15 to 0.4 of it, and some lie between.", "The hybrid's gaps of these glasses can miss those of real films by about 2 eV either way. Silica's is 9.9 eV against a measured 8.9 (Afanas'ev and Stesmans, 2000)."], "this_stack": {"electron_barrier_ev": 2.298, "hole_barrier_ev": 1.591, "r2scan_gap_at_one_k_point_ev": 1.237}, "mean_of_all_stacks": {"electron_barrier_ev": 2.475, "hole_barrier_ev": 1.414, "percent_with_a_gap": 90.0}, "partly_crystallised": false, "strongest_bragg_peak_of_the_cations": 0.362, "mean_atom_of_the_channel_faces": {"bonds_to_insulator_anions": 2.188, "bonds_to_insulator_cations": 0.125, "bonds_along_the_face": 0.0, "share_with_under_four_bonds": 0.0}, "largest_force_left_ev_angstrom": 0.294, "quench_ps": 13.8, "structure_from_learned_potential": {"lattice_angstrom": [[12.219, 0.0, 0.0], [0.0, 12.219, 0.0], [0.0, 0.0, 39.818]], "sites_fractional": [["In", 0.9707, 0.0006, 0.379], ["In", 0.284, 0.279, 0.3824], ["In", 0.9682, 0.5159, 0.4073], ["In", 0.2604, 0.7597, 0.3788], ["In", 0.4942, 0.9758, 0.3831], ["In", 0.7768, 0.275, 0.3825], ["In", 0.4981, 0.5047, 0.3871], ["In", 0.7552, 0.7721, 0.3877], ["As", 0.1215, 0.3866, 0.3515], ["As", 0.3849, 0.1254, 0.3471], ["As", 0.1218, 0.8843, 0.3456], ["As", 0.377, 0.6211, 0.3443], ["As", 0.6292, 0.3861, 0.3484], ["As", 0.8755, 0.1407, 0.3409], ["As", 0.6288, 0.8732, 0.3438], ["As", 0.8777, 0.6256, 0.3538], ["In", 0.0161, 0.2627, 0.3067], ["In", 0.2529, 0.005, 0.3071], ["In", 0.9987, 0.7478, 0.309], ["In", 0.245, 0.4946, 0.3075], ["In", 0.5055, 0.2547, 0.3077], ["In", 0.7507, 0.0032, 0.3059], ["In", 0.5003, 0.7489, 0.3061], ["In", 0.757, 0.5077, 0.3089], ["As", 0.125, 0.125, 0.2685], ["As", 0.375, 0.375, 0.2685], ["As", 0.125, 0.625, 0.2685], ["As", 0.375, 0.875, 0.2685], ["As", 0.625, 0.125, 0.2685], ["As", 0.875, 0.375, 0.2685], ["As", 0.625, 0.625, 0.2685], ["As", 0.875, 0.875, 0.2685], ["In", 0.0, 0.0, 0.2301], ["In", 0.25, 0.25, 0.2301], ["In", 0.0, 0.5, 0.2301], ["In", 0.25, 0.75, 0.2301], ["In", 0.5, 0.0, 0.2301], ["In", 0.75, 0.25, 0.2301], ["In", 0.5, 0.5, 0.2301], ["In", 0.75, 0.75, 0.2301], ["As", 0.125, 0.375, 0.1918], ["As", 0.375, 0.125, 0.1918], ["As", 0.125, 0.875, 0.1918], ["As", 0.375, 0.625, 0.1918], ["As", 0.625, 0.375, 0.1918], ["As", 0.875, 0.125, 0.1918], ["As", 0.625, 0.875, 0.1918], ["As", 0.875, 0.625, 0.1918], ["In", 0.0, 0.25, 0.1534], ["In", 0.25, 0.0, 0.1534], ["In", 0.0, 0.75, 0.1534], ["In", 0.25, 0.5, 0.1534], ["In", 0.5, 0.25, 0.1534], ["In", 0.75, 0.0, 0.1534], ["In", 0.5, 0.75, 0.1534], ["In", 0.75, 0.5, 0.1534], ["As", 0.125, 0.125, 0.1151], ["As", 0.375, 0.375, 0.1151], ["As", 0.125, 0.625, 0.1151], ["As", 0.375, 0.875, 0.1151], ["As", 0.625, 0.125, 0.1151], ["As", 0.875, 0.375, 0.1151], ["As", 0.625, 0.625, 0.1151], ["As", 0.875, 0.875, 0.1151], ["In", 0.9936, 0.0062, 0.0767], ["In", 0.2439, 0.2556, 0.0755], ["In", 0.006, 0.4973, 0.0748], ["In", 0.2447, 0.7539, 0.0758], ["In", 0.5039, 0.9945, 0.0769], ["In", 0.7548, 0.2481, 0.0769], ["In", 0.5022, 0.4975, 0.077], ["In", 0.7445, 0.757, 0.0767], ["As", 0.1229, 0.372, 0.0313], ["As", 0.3863, 0.1313, 0.0401], ["As", 0.1134, 0.8795, 0.0371], ["As", 0.3766, 0.6218, 0.0378], ["As", 0.6337, 0.3767, 0.0381], ["As", 0.8903, 0.146, 0.0365], ["As", 0.6254, 0.88, 0.0342], ["As", 0.8707, 0.6296, 0.039], ["In", 0.0197, 0.2458, 0.9815], ["In", 0.2404, 0.0285, 0.0062], ["In", 0.9507, 0.7768, 0.9987], ["In", 0.2898, 0.4673, 0.9988], ["In", 0.5178, 0.2458, 0.0002], ["In", 0.7518, 0.0336, 0.0009], ["In", 0.5258, 0.7167, 0.0002], ["In", 0.7478, 0.5105, 0.9994], ["O", 0.7182, 0.1853, 0.4217], ["Sr", 0.4648, 0.7847, 0.8923], ["Sr", 0.2527, 0.5696, 0.8946], ["Sr", 0.1833, 0.1875, 0.8141], ["O", 0.2673, 0.9407, 0.9629], ["Sr", 0.0825, 0.2914, 0.6422], ["O", 0.854, 0.356, 0.878], ["O", 0.4814, 0.8392, 0.8337], ["O", 0.4842, 0.1693, 0.7414], ["O", 0.4003, 0.6195, 0.7683], ["O", 0.9922, 0.2083, 0.8305], ["O", 0.028, 0.989, 0.9015], ["O", 0.6019, 0.9819, 0.5429], ["O", 0.9956, 0.1129, 0.6345], ["Sr", 0.2486, 0.2733, 0.486], ["O", 0.3522, 0.406, 0.8914], ["Sr", 0.5466, 0.6687, 0.8041], ["Sr", 0.8002, 0.9516, 0.5363], ["O", 0.5824, 0.626, 0.8923], ["O", 0.2428, 0.545, 0.955], ["Sr", 0.5704, 0.1494, 0.9003], ["Sr", 0.2748, 0.5299, 0.4337], ["O", 0.1285, 0.6436, 0.5262], ["O", 0.0579, 0.2554, 0.4922], ["Sr", 0.8138, 0.1676, 0.6188], ["O", 0.9086, 0.5806, 0.7308], ["Sr", 0.2381, 0.9917, 0.9014], ["Sr", 0.9015, 0.5584, 0.6355], ["Sr", 0.6387, 0.1696, 0.5261], ["O", 0.8046, 0.1135, 0.4969], ["Sr", 0.4304, 0.0789, 0.7923], ["O", 0.5882, 0.2987, 0.4814], ["O", 0.0341, 0.0554, 0.4237], ["Sr", 0.274, 0.8502, 0.8256], ["O", 0.6324, 0.6099, 0.9755], ["O", 0.6222, 0.1289, 0.9739], ["Sr", 0.9834, 0.2866, 0.7703], ["Sr", 0.0283, 0.115, 0.6981], ["Sr", 0.267, 0.0182, 0.6467], ["O", 0.002, 0.3953, 0.596], ["Sr", 0.6402, 0.9632, 0.8479], ["O", 0.2043, 0.0226, 0.8419], ["O", 0.3058, 0.6011, 0.5944], ["Sr", 0.977, 0.2039, 0.8952], ["Sr", 0.8117, 0.973, 0.9175], ["O", 0.3872, 0.1126, 0.9191], ["Sr", 0.5657, 0.0817, 0.6952], ["O", 0.9355, 0.6236, 0.4477], ["O", 0.8282, 0.7452, 0.6645], ["O", 0.8016, 0.9698, 0.8139], ["O", 0.0867, 0.4526, 0.788], ["O", 0.7831, 0.3007, 0.7679], ["O", 0.861, 0.4394, 0.5124], ["O", 0.537, 0.5524, 0.5427], ["Sr", 0.9378, 0.293, 0.5452], ["O", 0.3545, 0.2803, 0.7996], ["O", 0.4605, 0.9917, 0.6507], ["Sr", 0.2479, 0.6881, 0.6461], ["O", 0.9403, 0.9385, 0.7197], ["O", 0.4055, 0.6885, 0.6839], ["O", 0.712, 0.5522, 0.6112], ["Sr", 0.6943, 0.736, 0.9279], ["O", 0.8397, 0.4534, 0.9611], ["Sr", 0.324, 0.7697, 0.7374], ["O", 0.2092, 0.1689, 0.6758], ["Sr", 0.1072, 0.5642, 0.5861], ["Sr", 0.527, 0.2153, 0.4301], ["O", 0.3016, 0.9307, 0.7711], ["Sr", 0.4725, 0.783, 0.4454], ["Sr", 0.8375, 0.7641, 0.8284], ["Sr", 0.0185, 0.7618, 0.6904], ["O", 0.1342, 0.7396, 0.7394], ["O", 0.2504, 0.206, 0.4296], ["Sr", 0.2802, 0.2751, 0.9339], ["Sr", 0.2222, 0.833, 0.5168], ["O", 0.0899, 0.5765, 0.659], ["Sr", 0.4453, 0.5269, 0.7153], ["O", 0.961, 0.6978, 0.594], ["Sr", 0.9941, 0.4505, 0.8478], ["O", 0.3986, 0.7556, 0.5032], ["Sr", 0.0311, 0.7651, 0.8938], ["Sr", 0.02, 0.6436, 0.7793], ["O", 0.3133, 0.4505, 0.4897], ["O", 0.0201, 0.9353, 0.548], ["O", 0.1643, 0.9321, 0.4732], ["Sr", 0.0252, 0.8055, 0.4393], ["Sr", 0.9622, 0.7503, 0.5356], ["Sr", 0.7233, 0.4676, 0.557], ["O", 0.1487, 0.8639, 0.6505], ["Sr", 0.7688, 0.5082, 0.7766], ["Sr", 0.7439, 0.9927, 0.4439], ["O", 0.6518, 0.9032, 0.7063], ["Sr", 0.0254, 0.5112, 0.9456], ["O", 0.4078, 0.3573, 0.9763], ["Sr", 0.4741, 0.9776, 0.9575], ["O", 0.4866, 0.5839, 0.4326], ["Sr", 0.7407, 0.6633, 0.7134], ["Sr", 0.7814, 0.325, 0.7061], ["O", 0.7858, 0.9634, 0.6081], ["Sr", 0.7638, 0.7461, 0.6026], ["O", 0.2598, 0.7808, 0.8937], ["O", 0.8631, 0.5701, 0.8253], ["Sr", 0.2514, 0.7493, 0.9625], ["Sr", 0.713, 0.4935, 0.8662], ["Sr", 0.0335, 0.5029, 0.4886], ["Sr", 0.7896, 0.2983, 0.4691], ["Sr", 0.7807, 0.7016, 0.4759], ["Sr", 0.0042, 0.9235, 0.6079], ["Sr", 0.2321, 0.0085, 0.4246], ["O", 0.6053, 0.9267, 0.9109], ["Sr", 0.0061, 0.0375, 0.4906], ["O", 0.5604, 0.7827, 0.6034], ["O", 0.8329, 0.7987, 0.8878], ["O", 0.076, 0.3214, 0.9368], ["Sr", 0.9884, 0.9982, 0.8406], ["Sr", 0.5113, 0.5875, 0.6024], ["Sr", 0.7712, 0.2959, 0.9311], ["O", 0.3681, 0.8743, 0.4], ["Sr", 0.5332, 0.8155, 0.6644], ["Sr", 0.047, 0.2557, 0.4274], ["Sr", 0.0327, 0.9878, 0.9605], ["O", 0.1965, 0.7072, 0.4228], ["Sr", 0.2824, 0.4613, 0.7828], ["O", 0.6041, 0.3471, 0.9015], ["O", 0.1516, 0.1378, 0.9774], ["O", 0.0664, 0.57, 0.8898], ["Sr", 0.7726, 0.9127, 0.757], ["O", 0.8703, 0.8886, 0.4026], ["O", 0.7203, 0.7242, 0.7749], ["O", 0.8473, 0.9022, 0.9773], ["O", 0.7366, 0.1562, 0.6748], ["O", 0.4014, 0.3758, 0.4062], ["O", 0.6732, 0.7865, 0.4333], ["O", 0.5322, 0.0166, 0.4317], ["O", 0.1174, 0.1445, 0.7565], ["O", 0.4577, 0.773, 0.9562], ["O", 0.7735, 0.1237, 0.8857], ["Sr", 0.502, 0.4814, 0.9298], ["O", 0.0987, 0.4462, 0.434], ["Sr", 0.585, 0.9795, 0.6009], ["O", 0.5682, 0.149, 0.8352], ["O", 0.6012, 0.4579, 0.8157], ["O", 0.98, 0.3164, 0.6979], ["Sr", 0.2884, 0.2245, 0.7279], ["Sr", 0.8073, 0.9474, 0.6721], ["O", 0.0346, 0.8185, 0.8156], ["Sr", 0.5586, 0.7798, 0.5393], ["O", 0.6383, 0.4726, 0.7254], ["O", 0.7554, 0.7495, 0.537], ["Sr", 0.4718, 0.3362, 0.8488], ["Sr", 0.5772, 0.3207, 0.769], ["O", 0.8889, 0.8646, 0.4828], ["Sr", 0.3284, 0.5905, 0.5327], ["Sr", 0.101, 0.9318, 0.7624], ["Sr", 0.7773, 0.2121, 0.8328], ["O", 0.8777, 0.3675, 0.4146], ["O", 0.9055, 0.1488, 0.9539], ["Sr", 0.5094, 0.4741, 0.4849], ["O", 0.0414, 0.7489, 0.9561], ["O", 0.2819, 0.4208, 0.7254], ["Sr", 0.0858, 0.4844, 0.7122], ["O", 0.7506, 0.261, 0.5672]]}, "structure_after_r2scan": {"lattice_angstrom": [[12.219, 0.0, 0.0], [0.0, 12.219, 0.0], [0.0, 0.0, 39.818]], "sites_fractional": [["In", 0.9638, 0.9896, 0.3795], ["In", 0.274, 0.2686, 0.3831], ["In", 0.9617, 0.5023, 0.4083], ["In", 0.2504, 0.7486, 0.3782], ["In", 0.4834, 0.9635, 0.3841], ["In", 0.7676, 0.2647, 0.3829], ["In", 0.4886, 0.4952, 0.3879], ["In", 0.7469, 0.7625, 0.3869], ["As", 0.1176, 0.3833, 0.3517], ["As", 0.3813, 0.1195, 0.3473], ["As", 0.1176, 0.88, 0.3449], ["As", 0.3748, 0.6159, 0.3439], ["As", 0.6246, 0.3823, 0.3485], ["As", 0.8732, 0.1351, 0.3413], ["As", 0.6234, 0.8701, 0.3437], ["As", 0.8749, 0.6181, 0.3541], ["In", 0.013, 0.2595, 0.3074], ["In", 0.25, 0.0019, 0.3073], ["In", 0.9943, 0.7431, 0.3094], ["In", 0.2419, 0.4908, 0.3079], ["In", 0.502, 0.251, 0.3084], ["In", 0.7475, 0.0002, 0.3064], ["In", 0.4969, 0.7457, 0.3064], ["In", 0.754, 0.5042, 0.3093], ["As", 0.125, 0.125, 0.2685], ["As", 0.375, 0.375, 0.2685], ["As", 0.125, 0.625, 0.2685], ["As", 0.375, 0.875, 0.2685], ["As", 0.625, 0.125, 0.2685], ["As", 0.875, 0.375, 0.2685], ["As", 0.625, 0.625, 0.2685], ["As", 0.875, 0.875, 0.2685], ["In", 0.0, 0.0, 0.2301], ["In", 0.25, 0.25, 0.2301], ["In", 0.0, 0.5, 0.2301], ["In", 0.25, 0.75, 0.2301], ["In", 0.5, 0.0, 0.2301], ["In", 0.75, 0.25, 0.2301], ["In", 0.5, 0.5, 0.2301], ["In", 0.75, 0.75, 0.2301], ["As", 0.125, 0.375, 0.1918], ["As", 0.375, 0.125, 0.1918], ["As", 0.125, 0.875, 0.1918], ["As", 0.375, 0.625, 0.1918], ["As", 0.625, 0.375, 0.1918], ["As", 0.875, 0.125, 0.1918], ["As", 0.625, 0.875, 0.1918], ["As", 0.875, 0.625, 0.1918], ["In", 0.0, 0.25, 0.1534], ["In", 0.25, 0.0, 0.1534], ["In", 0.0, 0.75, 0.1534], ["In", 0.25, 0.5, 0.1534], ["In", 0.5, 0.25, 0.1534], ["In", 0.75, 0.0, 0.1534], ["In", 0.5, 0.75, 0.1534], ["In", 0.75, 0.5, 0.1534], ["As", 0.125, 0.125, 0.1151], ["As", 0.375, 0.375, 0.1151], ["As", 0.125, 0.625, 0.1151], ["As", 0.375, 0.875, 0.1151], ["As", 0.625, 0.125, 0.1151], ["As", 0.875, 0.375, 0.1151], ["As", 0.625, 0.625, 0.1151], ["As", 0.875, 0.875, 0.1151], ["In", 0.9961, 0.0036, 0.0767], ["In", 0.2449, 0.2545, 0.0753], ["In", 0.0076, 0.4952, 0.0749], ["In", 0.2446, 0.753, 0.0759], ["In", 0.5055, 0.9922, 0.0755], ["In", 0.7503, 0.2518, 0.0771], ["In", 0.4998, 0.4997, 0.0765], ["In", 0.7424, 0.7593, 0.0756], ["As", 0.1195, 0.3668, 0.0321], ["As", 0.3802, 0.1251, 0.039], ["As", 0.1101, 0.8738, 0.0369], ["As", 0.3719, 0.6227, 0.0379], ["As", 0.6285, 0.3748, 0.0373], ["As", 0.8847, 0.1431, 0.0384], ["As", 0.6315, 0.8862, 0.0319], ["As", 0.8701, 0.6271, 0.0393], ["In", 0.0, 0.228, 0.9854], ["In", 0.2307, 0.023, 0.0048], ["In", 0.9475, 0.7732, 0.9983], ["In", 0.2825, 0.4673, 0.9997], ["In", 0.5107, 0.2421, 0.9997], ["In", 0.7635, 0.0466, 0.9933], ["In", 0.5164, 0.7262, 0.0006], ["In", 0.7358, 0.5188, 0.0002], ["O", 0.7075, 0.1721, 0.4211], ["Sr", 0.4661, 0.7796, 0.8917], ["Sr", 0.2427, 0.5574, 0.8945], ["Sr", 0.1715, 0.166, 0.815], ["O", 0.255, 0.9389, 0.9606], ["Sr", 0.0604, 0.2578, 0.6449], ["O", 0.8366, 0.3394, 0.8795], ["O", 0.4728, 0.8315, 0.8312], ["O", 0.4561, 0.1215, 0.7453], ["O", 0.3863, 0.5914, 0.7688], ["O", 0.9793, 0.1933, 0.8323], ["O", 0.03, 0.9824, 0.8975], ["O", 0.5843, 0.9589, 0.5432], ["O", 0.9724, 0.0772, 0.6377], ["Sr", 0.2336, 0.2574, 0.4858], ["O", 0.3381, 0.3923, 0.8952], ["Sr", 0.5289, 0.654, 0.8031], ["Sr", 0.7817, 0.9272, 0.537], ["O", 0.5729, 0.6135, 0.8933], ["O", 0.2304, 0.5378, 0.9553], ["Sr", 0.5701, 0.1421, 0.9026], ["Sr", 0.2636, 0.5173, 0.4353], ["O", 0.1117, 0.6164, 0.5269], ["O", 0.0422, 0.2393, 0.492], ["Sr", 0.7951, 0.1391, 0.6196], ["O", 0.8911, 0.5486, 0.7288], ["Sr", 0.2417, 0.9857, 0.8976], ["Sr", 0.8785, 0.5303, 0.6364], ["Sr", 0.6239, 0.1463, 0.526], ["O", 0.7901, 0.0927, 0.4968], ["Sr", 0.4001, 0.0113, 0.7962], ["O", 0.5776, 0.2814, 0.4821], ["O", 0.025, 0.0395, 0.4247], ["Sr", 0.2461, 0.8168, 0.8275], ["O", 0.6104, 0.6061, 0.9779], ["O", 0.6164, 0.133, 0.9721], ["Sr", 0.966, 0.2615, 0.7704], ["Sr", 0.0087, 0.0826, 0.7008], ["Sr", 0.2466, 0.985, 0.6494], ["O", 0.9852, 0.3602, 0.597], ["Sr", 0.6323, 0.9629, 0.8458], ["O", 0.2462, 0.0071, 0.8382], ["O", 0.2875, 0.5684, 0.595], ["Sr", 0.9542, 0.1828, 0.8953], ["Sr", 0.7916, 0.9484, 0.9167], ["O", 0.3818, 0.1144, 0.9195], ["Sr", 0.5421, 0.0511, 0.6962], ["O", 0.924, 0.6065, 0.4485], ["O", 0.8112, 0.7164, 0.6631], ["O", 0.7826, 0.9266, 0.8107], ["O", 0.0655, 0.4284, 0.7883], ["O", 0.7635, 0.2715, 0.7709], ["O", 0.8443, 0.4161, 0.5135], ["O", 0.5194, 0.5307, 0.5438], ["Sr", 0.92, 0.2684, 0.5463], ["O", 0.3364, 0.2699, 0.8015], ["O", 0.4399, 0.9618, 0.6506], ["Sr", 0.2307, 0.6526, 0.6467], ["O", 0.9212, 0.9026, 0.7198], ["O", 0.3906, 0.6497, 0.6828], ["O", 0.6925, 0.5268, 0.6109], ["Sr", 0.703, 0.6942, 0.9294], ["O", 0.8118, 0.4946, 0.9549], ["Sr", 0.2999, 0.729, 0.736], ["O", 0.1881, 0.1376, 0.6781], ["Sr", 0.0874, 0.5312, 0.5883], ["Sr", 0.5162, 0.2024, 0.4304], ["O", 0.2756, 0.8808, 0.7712], ["Sr", 0.4624, 0.77, 0.4466], ["Sr", 0.8201, 0.7369, 0.8287], ["Sr", 0.9975, 0.7291, 0.6901], ["O", 0.1098, 0.6994, 0.7393], ["O", 0.2383, 0.1917, 0.4292], ["Sr", 0.2676, 0.2659, 0.9374], ["Sr", 0.2031, 0.8073, 0.5178], ["O", 0.0698, 0.5417, 0.6574], ["Sr", 0.4347, 0.4908, 0.716], ["O", 0.9404, 0.6667, 0.5936], ["Sr", 0.9796, 0.4308, 0.8483], ["O", 0.3812, 0.7313, 0.5036], ["Sr", 0.0248, 0.7557, 0.8898], ["Sr", 0.9895, 0.609, 0.778], ["O", 0.3033, 0.4306, 0.4901], ["O", 0.0102, 0.9051, 0.5484], ["O", 0.1493, 0.9088, 0.4737], ["Sr", 0.012, 0.7889, 0.4394], ["Sr", 0.9454, 0.7218, 0.5364], ["Sr", 0.7031, 0.4405, 0.5577], ["O", 0.1307, 0.8281, 0.6503], ["Sr", 0.7343, 0.4749, 0.7766], ["Sr", 0.7335, 0.9785, 0.444], ["O", 0.6319, 0.8751, 0.7044], ["Sr", 0.0135, 0.5129, 0.9463], ["O", 0.3969, 0.3532, 0.9776], ["Sr", 0.4654, 0.9756, 0.9576], ["O", 0.4767, 0.5711, 0.4338], ["Sr", 0.7242, 0.6283, 0.712], ["Sr", 0.7578, 0.2926, 0.7086], ["O", 0.7673, 0.9355, 0.6068], ["Sr", 0.7454, 0.7192, 0.6024], ["O", 0.2557, 0.7678, 0.8926], ["O", 0.8427, 0.5412, 0.8242], ["Sr", 0.2462, 0.7446, 0.9592], ["Sr", 0.6939, 0.4761, 0.8663], ["Sr", 0.017, 0.4782, 0.4898], ["Sr", 0.7778, 0.2801, 0.4703], ["Sr", 0.7666, 0.6863, 0.4752], ["Sr", 0.987, 0.8915, 0.6088], ["Sr", 0.2215, 0.9924, 0.4264], ["O", 0.5923, 0.9306, 0.9099], ["Sr", 0.992, 0.0145, 0.4919], ["O", 0.5423, 0.7563, 0.6033], ["O", 0.8249, 0.7795, 0.888], ["O", 0.0258, 0.3141, 0.9415], ["Sr", 0.9433, 0.9877, 0.8394], ["Sr", 0.493, 0.5607, 0.6042], ["Sr", 0.7715, 0.3132, 0.9356], ["O", 0.3578, 0.8608, 0.4009], ["Sr", 0.5129, 0.785, 0.6645], ["Sr", 0.0336, 0.2389, 0.4285], ["Sr", 0.0323, 0.971, 0.9559], ["O", 0.1769, 0.6878, 0.4195], ["Sr", 0.2621, 0.4406, 0.7823], ["O", 0.5999, 0.338, 0.9057], ["O", 0.1357, 0.1305, 0.9768], ["O", 0.0556, 0.5578, 0.8891], ["Sr", 0.7481, 0.8763, 0.7547], ["O", 0.8623, 0.8774, 0.4021], ["O", 0.7017, 0.6902, 0.7733], ["O", 0.8473, 0.8955, 0.9765], ["O", 0.713, 0.1258, 0.6749], ["O", 0.392, 0.3659, 0.4061], ["O", 0.6625, 0.7738, 0.4319], ["O", 0.5206, 0.0039, 0.4326], ["O", 0.0982, 0.1111, 0.7596], ["O", 0.4463, 0.7751, 0.9562], ["O", 0.7808, 0.0834, 0.8762], ["Sr", 0.4887, 0.4713, 0.9316], ["O", 0.0901, 0.4286, 0.4348], ["Sr", 0.566, 0.9536, 0.6016], ["O", 0.5615, 0.1471, 0.8342], ["O", 0.5845, 0.4276, 0.8179], ["O", 0.9607, 0.2819, 0.7013], ["Sr", 0.2693, 0.1937, 0.7302], ["Sr", 0.7895, 0.9201, 0.6715], ["O", 0.0241, 0.8004, 0.8204], ["Sr", 0.5409, 0.7528, 0.5403], ["O", 0.6289, 0.4484, 0.7218], ["O", 0.7381, 0.7286, 0.5361], ["Sr", 0.4478, 0.3155, 0.8514], ["Sr", 0.5452, 0.2576, 0.779], ["O", 0.8736, 0.8478, 0.4825], ["Sr", 0.3113, 0.5657, 0.5343], ["Sr", 0.0794, 0.8947, 0.7633], ["Sr", 0.7611, 0.2209, 0.834], ["O", 0.868, 0.3561, 0.415], ["O", 0.8727, 0.1252, 0.9558], ["Sr", 0.4979, 0.4581, 0.4859], ["O", 0.0352, 0.7468, 0.9548], ["O", 0.2633, 0.3913, 0.7255], ["Sr", 0.0674, 0.4546, 0.7118], ["O", 0.7335, 0.2342, 0.5676]]}, "definitions": "The barrier for holes is the channel's valence edge less the insulator's, and that for electrons is the insulator's conduction edge less the channel's. By our own rule, the glass's valence edge passes over one filled level for every 20 anions, which in oxides usually puts it 0.2 to 0.7 eV under the highest, and with nitrogen can put it further. Its conduction edge passes over up to as many empty levels that are spread over fewer than ten atoms.", "run_times": ["r²SCAN and HSE06 on the channel's crystal in our DFT code (8 atoms): 52 s on 16 vCPUs (AMD EPYC).", "melt, quench and vibrations of the glass with PET-MAD, 6 runs (100 atoms): 852 to 1,405 s each on 4 vCPUs (AMD EPYC, Intel Xeon).", "r²SCAN relaxation of the glass in our DFT code, 6 runs (100 atoms): 129 to 1,080 s each on 16 vCPUs (AMD EPYC, Intel Xeon).", "levels of the glass in our DFT code, once with HSE06 and twice with dielectric-dependent PBE0, 6 runs (100 atoms): 289 to 394 s each on 16 vCPUs (AMD EPYC, Intel Xeon).", "melt and quench of the insulator on the channel with PET-MAD, 10 runs (250 atoms): 715 to 1,162 s each on 16 vCPUs (AMD EPYC, Intel Xeon).", "r²SCAN relaxation of the stack in our DFT code, 10 runs (250 atoms): 519 to 1,511 s each on 16 vCPUs (Intel Xeon)."]}